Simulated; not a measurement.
{"formula": "In2Ti2O7", "space_group": "C2/m", "property": "point defect", "of": {"defect": "In on Ti's site"}, "method": {"name": "HSE06 supercell at one k-point, with the atoms held where r²SCAN left them after a search in PBEsol, and corrected for its size", "program": "VASP 6.6.1, with our DFT code for the band gap and the permittivities, and pydefect 0.10.1 for the correction"}, "notes": ["Charges from +3 to −1 were calculated, in a supercell of 66 atoms whose images lie 10.4 Å apart. There, at one mean-value k-point, away from Γ, VASP relaxed 22 defect structures with PBEsol, and then, with r²SCAN, the best at each charge that the defect held. A relaxation stops, often at its first step in the second functional, once it is predicted to gain under 4 meV more in the first or 8 meV in the second, and that gain is counted. One that runs out of steps may have up to 50 meV left. The size correction (after Kumagai and Oba) uses a static permittivity of 10.6 to 18.1 by axis.", "VASP then ran HSE06 on six of the defect's structures and on the perfect cell, with the atoms held. Those are the states that were stable in r²SCAN or might become so, and the hybrid hasn't tested any other charge. The valence-band top is the perfect cell's highest level, moved by r²SCAN's step from its k-point to the true top, and the gap of 4.9 eV is HSE06's by our DFT code.", "Only the nearest neighbours are listed, so longer bonds may be left out.", "In such a compound of Ti, HSE06's gap may be too wide as well as too narrow, and the levels' depths err with it.", "The remaining notes are on the crystal's structure and ground state.", "In a wide-gap oxide of Ti, V, Nb, Ta, Mo or W, the gap in r²SCAN is typically 0 to 15% below the measured edge of absorption, by our tests."], "caution": "Some of these results are doubtful; see the notes after them.", "values": {"host_band_gap_eV": 4.86, "stable_charges": null, "transition_levels": [{"charges": "+2/-1", "above_valence_band_eV": null, "below_conduction_band_eV": null}]}, "structure": {"cell": {"a": 6.493, "b": 9.064, "c": 5.208, "beta": 100.72}, "sites": [["In", "4g", 0, 0.3117, 0], ["Ti", "4i", 0.2501, 0, 0.3994], ["O", "2c", 0, 0, 0.5], ["O", "4i", 0.429, 0, 0.7271], ["O", "8j", 0.2322, 0.1699, 0.2062]], "relaxed_in": "r²SCAN", "starting_structure": "a calculated one, made by putting other elements into a structure from the Materials Project or the Crystallography Open Database and relaxing it with the learned potential PET-OMat"}, "ground_state": {"method": "r²SCAN", "program": "our DFT code", "energy_above_hull_meV_per_atom": 33, "magnetic_order": "none"}, "notes_on_the_results": {"notes": ["The study in r²SCAN has these doubts. The closed shell at a charge of +1 came out unstable beside a stable open one, from whose structure it wasn't started. So a lower form or spin of it may have been missed, and its energy and levels aren't settled. The hybrid ran only on its structures, so a level beside a charge of +1 isn't settled here either.", "As the Fermi level rises through the gap, the defect's charge seems to go from +2 to −1. (+2/−1) isn't settled, and came out 1.48 eV above the valence-band top and 3.38 eV below the conduction-band bottom. It takes more than one electron at once (negative U), and there the charge +1 lies 0.72 eV higher and 0 lies 0.73 eV higher.", "Counting from the valence-band top, the study from r²SCAN's energies, in the same gap, has (+2/−1) at 1.40 eV. Not all of that study's levels are settled.", "At a charge of −1, it has 5 O at 1.98 to 2.31 Å, where Ti had 5 O at 1.80 to 2.30 Å. At a charge of +2, with one unpaired electron and 95% of the atoms' spin on two O, it has 5 O at 1.98 to 2.21 Å, where Ti had 4 O at 1.80 to 1.88 Å (of which 1 O is now 2.89 Å away), and lies 1.4 Å off the site, and 2 O atoms have moved 0.9 to 1.2 Å off their sites, and two O have formed a bond of 1.34 Å.", "At a charge of +2, HSE06 leaves a force of 1.9 eV/Å, net of any in the perfect cell, on an atom, so that state might gain up to some tenths of an eV by relaxing."], "on_the_method": {"known_error": "This sort of defect wasn't checked systematically, but donors' levels deeper than 0.1 eV were 0.3 eV from measured ones on average, and anion vacancies' 0.5 eV."}}, "run_times": {"this_property": ["Our DFT code, r²SCAN single point (11 atoms, 64 k-points): 7 s on 4 vCPUs (AMD EPYC).", "Our DFT code, HSE06 single point with band energies (11 atoms, 36 k-points, bands at 5 k-points): 35 s on 16 vCPUs (AMD EPYC).", "Our DFT code, r²SCAN single point with band energies (11 atoms, 144 k-points, bands at 4 k-points): 9 s on 4 vCPUs (AMD EPYC).", "Our DFT code, r²SCAN DFPT Γ-point phonons, permittivity and Born charges with their ground state (11 atoms, 64 k-points, further k-points of its own for the field's response): 20 s on 16 vCPUs (AMD EPYC).", "pydefect, finite-size charge corrections, 36 runs: 2 to 4 s each on 4 vCPUs, summing to 84 s.", "Its runs, timed or not, include those on the perfect crystal, and the semilocal search for the defect's structures."]}}